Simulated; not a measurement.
{"formula": "Ba2Au3InAl4", "space_group": "P-4m2", "property": "relaxed structure and formation energy", "method": {"name": "r²SCAN", "program": "our DFT code", "known_error": "On alloys and other crystals with few anions or none in our tests, it missed measured formation enthalpies by 0.05 eV per atom and volumes by 1.5% on average. Its competing phases and elements may have used any of our builds. Put on one zero, their energies agreed within 0.13 meV per atom in nine of ten, but about one magnetic run in fifty ended in another state."}, "notes": ["A learned potential took the relaxation's first steps, and DFT finished it. No distortion of lower symmetry was looked for, except any that an order of spins or orbitals brings, so the crystal may be unstable against one.", "The values with spin–orbit coupling rest on a further run, with no atom moved. All the others leave it out. In our tests on six compounds, our DFT code and VASP differed by 0.01 eV per atom on average in the coupling's effect on the formation energy.", "The hull is built from a list of measured and predicted phases of these elements, in the same method. Most of those were relaxed by a learned potential and then loosely by DFT, which in a few left the potential's cell as it was.", "In our tests the cohesive energies of 22 transition metals missed by 0.4 eV per atom on average, and a compound carries its elements' errors in proportion.", "The states at the Fermi level are averaged over about 0.1 eV.", "A label such as Au1 counts that element's sites, in the structure's order.", "The formation energy is relative to bcc Ba, fcc Au, tetragonal In and fcc Al.", "Our list of phases has no other structure of this formula, so none was compared."], "structure": {"cell": {"a": 4.609, "c": 11.003}, "sites": [["Ba", "2g", 0, 0.5, 0.2539], ["Au", "1a", 0, 0, 0], ["Au", "2g", 0, 0.5, 0.6188], ["In", "1b", 0.5, 0.5, 0], ["Al", "1c", 0.5, 0.5, 0.5], ["Al", "1d", 0, 0, 0.5], ["Al", "2g", 0, 0.5, 0.8588]], "relaxed_in": "r²SCAN", "before_relaxation": {"source": "a calculated one from the Alexandria database", "space_group": "P-4m2", "cell": {"a": 4.65, "c": 11.013}, "sites": [["Ba", "2g", 0, 0.5, 0.2543], ["Au", "1a", 0, 0, 0], ["Au", "2g", 0, 0.5, 0.6182], ["In", "1b", 0.5, 0.5, 0], ["Al", "1c", 0.5, 0.5, 0.5], ["Al", "1d", 0, 0, 0.5], ["Al", "2g", 0, 0.5, 0.8582]]}}, "values": {"formation_energy_eV_per_atom": -0.583, "energy_above_hull_meV_per_atom": 54, "cohesive_energy_eV_per_atom": 3.69, "band_gap_eV": 0.0, "states_at_fermi_level_per_eV_per_atom": 0.48, "unenhanced_sommerfeld_coefficient_mJ_per_K2_per_mol_of_atoms": 1.14, "density_g_per_cm3": 7.73, "volume_Å3_per_atom": 23.37, "magnetic_order": "none", "formation_energy_with_spin_orbit_eV_per_atom": -0.604, "band_gap_with_spin_orbit_eV": 0.0, "states_at_fermi_level_with_spin_orbit_per_eV_per_atom": 0.49, "dimensions_of_bonding": 3, "is_polar": false, "nearest_neighbours_Å": {"Au–Al": 2.64, "In–Al": 2.78, "Ba–Al": 3.49}, "neighbours": {"Ba": "8 Al (4 at 3.49 and 4 at 3.56 Å), 6 Au (4 at 3.55 and 2 at 3.62 Å) and 2 In at 3.62 Å", "Au1": "4 Al at 2.78 Å, 4 In at 3.26 Å and 4 Ba at 3.62 Å [distorted cuboctahedron]", "Au2": "5 Al (1 at 2.64 and 4 at 2.65 Å) and 4 Ba at 3.55 Å", "In": "4 Al at 2.78 Å, 4 Au at 3.26 Å and 4 Ba at 3.62 Å [distorted cuboctahedron]", "Al1 and Al2": "4 Au at 2.65 Å, 4 Al at 3.26 Å and 4 Ba at 3.56 Å", "Al3": "3 Au (1 at 2.64 and 2 at 2.78 Å), 2 In at 2.78 Å and 4 Ba at 3.49 Å"}, "lowest_mixture_of_other_formulas": [{"formula": "BaAu2Al2", "space_group": "C2/c", "share_of_atoms": 0.5, "formation_energy_eV_per_atom": -0.689, "structure_is_by_analogy": true}, {"formula": "BaAu2Al4", "space_group": "Pnma", "share_of_atoms": 0.35, "formation_energy_eV_per_atom": -0.553, "structure_is_from": "Alexandria"}, {"formula": "BaIn2", "space_group": "Imma", "share_of_atoms": 0.15, "formation_energy_eV_per_atom": -0.655, "structure_is_from": "the Materials Project"}], "energy_above_that_mixture_meV_per_atom": 54}, "notes_on_the_results": {"notes": ["No lower state came from starting with parallel spins."]}, "run_times": {"relaxation_and_ground_state": ["The learned potential PET-MAD, first guess at the structure, which DFT may not use (10 atoms): 15 s on 4 vCPUs (AMD EPYC).", "Our DFT code, r²SCAN single point, 5 runs (10 atoms): from 12 s (128 k-points, light settings) to 24 s (384 k-points) on 4 vCPUs (AMD EPYC), summing to 1.7 min.", "Our DFT code, r²SCAN relaxation (10 atoms, 192 k-points, 4 steps): 10 s on 16 vCPUs (AMD EPYC).", "Our DFT code, r²SCAN single point with band energies (10 atoms, 196 k-points, bands at 111 k-points): 12 s on 16 vCPUs (AMD EPYC).", "Our DFT code, r²SCAN single point with density of states (10 atoms, 147 k-points, 1,176-point k-mesh for the density of states): 10 s on 16 vCPUs (AMD EPYC).", "Our DFT code, r²SCAN+SOC single point with density of states (10 atoms, 147 k-points, 1,176-point k-mesh for the density of states): 37 s on 16 vCPUs (AMD EPYC).", "Together these used 26 vCPU-minutes."]}}